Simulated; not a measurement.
{"formula": "CoSn", "space_group": "P6/mmm", "property": "dilute substitutional solute", "of": {"solute": "Mn"}, "method": {"name": "r²SCAN supercell, relaxed in a fixed cell and corrected for its strain", "program": "dft", "known_error": "In pure non-magnetic metals, plain r²SCAN missed 22 measured heats of solution by 0.13 eV on average and up to 0.5, 32 changes of volume by 0.6 Å³ and up to 3.8, with transition metals' the worst, and 18 bindings with a vacancy by 0.07 eV and up to 0.2, and all three heats at saturation were 0.3 to 0.7 eV too high; no compound was checked; no magnet was checked in this functional."}, "notes": ["One atom of Mn took the place of one of Co or Sn in an antiferromagnetic supercell of 48 atoms that repeats every 10.0 Å, and the atoms were relaxed in the fixed cell. Each of four unlike sites was calculated.", "An element's sites are numbered in the order in which the structure lists them.", "The values leave out spin–orbit coupling.", "The remaining notes are on the crystal's structure and ground state.", "r²SCAN puts the magnetic metals Cr, Fe and Co too low in energy beside many of their compounds, so one that has been made can seem unstable, most of all where that element is among its competing phases. r²SCAN puts grey tin, the reference for Sn, about 0.1 eV per atom too far below white tin, the metal (against the real difference in Mehl et al., arXiv:2010.07168). So a metal's formation energy can be about 0.1 eV too high for each Sn atom, as our fit to measured intermetallics also finds, with a wide scatter. That changes its energy above the hull only where elemental Sn is a competing phase.", "r²SCAN can give a metal moments that are too large, or that the real one lacks, and can choose the wrong order."], "caution": "The crystal's structure or ground state is in some doubt; see the notes after the results.", "values": {"replaces": "Co", "heat_of_solution_from_its_element_eV": -0.26, "chemical_potential_of_the_replaced_atom_for_that_heat_from_its_element_eV": 0.0, "heat_of_solution_at_saturation_eV": 0.26, "change_of_volume_Å3_per_solute_atom": 3.7, "solute_moment_μB": 3.2}, "structure": {"cell": {"a": 5.256, "c": 4.291}, "sites": [["Co", "3f", 0.5, 0, 0], ["Sn", "1a", 0, 0, 0], ["Sn", "2d", "1/3", "2/3", 0.5]], "relaxed_in": "r²SCAN", "starting_structure": "a calculated one from the Materials Project"}, "ground_state": {"method": "r²SCAN", "program": "dft", "energy_above_hull_meV_per_atom": 52, "magnetic_order": "antiferromagnetic"}, "notes_on_the_results": {"notes": ["Its heat of solution on Co is −0.26 eV, counted from antiferromagnetic δ-Mn (space group Im-3m, lower in r²SCAN than its usual form), so dissolving it gives off heat. By these energies the host lies above a mixture of other phases, and so can't grow in equilibrium. The conditions that those would set stand in for its growth, with a chemical potential, counted from the element at 0 K, of 0.00 eV for Co. The heat would be −0.08 eV on Co, 0.11 eV on Sn2 and 0.47 eV on Sn1. At saturation the heat on Co is 0.26 eV, with chemical potentials, counted from the elements at 0 K, of −0.53 eV for Mn and 0.00 eV for Co, in equilibrium with elemental Co, elemental Sn and solid Co₂MnSn from the Materials Project. The higher the heat at saturation, the less dissolves. The host lies 52 meV per atom above its competing phases of other formulas, and is taken as level with them for the chemical potentials, which is a convention: setting them by the host and some of those phases could move a heat by many times that much.", "With the Mn on Co, relaxing moves the nearest atoms: 4 Co by 0.03 Å inwards; 6 Sn by 0.05 Å outwards. The Mn stays on the site, and as nearest neighbours has 4 Co at 2.56 to 2.61 Å and 6 Sn at 2.67 to 2.70 Å. By the cell's stress and the host's bulk modulus, each atom of Mn would swell the crystal by 3.7 Å³, or 22% of a mean atom's volume. The Mn has a moment of 3.20 μB. A real solute's may fluctuate or be screened, which this calculation can't show, and its size and heat depend on it. The cell has a net moment of 1.62 μB, along the solute's.", "On Co the Mn would change the volume by +1.0 Å³, has a moment of 3.08 μB, and has 4 Co at 2.57 Å and 6 Sn at 2.68 Å. On Sn2 it would change the volume by −4.0 Å³, has a moment of 4.02 μB, and has 6 Co at 2.61 to 2.66 Å and 3 Sn at 2.90 Å. On Sn1 it would change the volume by −3.9 Å³, has a moment of 4.19 μB, and has 6 Co at 2.57 to 2.65 Å.", "No site between the atoms was calculated. Each cell was relaxed again after the Mn had been pushed 0.3 Å off its place, so that no symmetry could hold it. That gained no more than 0.02 eV. A lower form may still have been missed. Zero-point motion and the entropy of vibrations are left out.", "The remaining notes are on the crystal's structure and ground state.", "A non-collinear magnetic order, of which none was calculated, is likely to be lower.", "In its magnetic order, a distortion strains the crystal by up to 1.7% and shifts atoms by up to 0.02 Å, which is averaged out in the structure that is given."]}, "run_times": {"this_property": ["Choice of a supercell: 4 s on 16 vCPUs (Intel Xeon).", "r²SCAN single point (12 atoms, 864 k-points, spin-polarised): 44 s on 16 vCPUs (AMD EPYC).", "r²SCAN single point, 14 runs (spin-polarised): from 31 s (12 atoms, 864 k-points) to 8.9 min (48 atoms, 6×6×6 k-mesh) on 16 vCPUs, summing to 31 min.", "r²SCAN relaxation in a fixed cell, 12 runs (48 atoms, 3×3×3 k-mesh, spin-polarised): from 38 s (4 steps) to 4.5 min (6 steps) on 16 vCPUs, summing to 29 min.", "Together these used 16 vCPU-hours.", "Its runs, timed or not, include those on the perfect crystal, but not any shared ones behind its elements' energies and its competing phases."]}}